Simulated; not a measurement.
{"formula": "DyBO3", "space_group": "P-1", "property": "dielectric response", "method": {"name": "r²SCAN perturbation theory, at 0 K", "program": "our DFT code", "known_error": "In our tests against measurements, in r²SCAN, electronic permittivities of main-group and closed-shell compounds were typically 4% too high (65 crystals), and static ones under 20 were 4% off (85, mostly measured at room temperature); in oxides with 4f in the core, three electronic ones were within 7% and four static ones under 30 were 1 to 22% off."}, "notes": ["The indices and the reflectance, at normal incidence, hold well below the gap and above the vibrations, and the polarisability is by Clausius and Mossotti's relation. A single permittivity is a mean over directions, and the single index and the reflectance follow from the mean electronic permittivity. The principal indices are listed lowest first, and the birefringence is their spread.", "Tensors have x along a and y in the plane of a and b, and a Born tensor is that of the atom at its site's listed position, with a row for each direction of the field. An element's sites are numbered in the structure's order.", "The listed frequencies are harmonic, at Γ and transverse, with each degenerate set given once. Stability away from Γ wasn't calculated.", "The remaining notes are on the crystal's structure and ground state.", "The measured crystal that matches it was made under high pressure, and may be only metastable at normal pressure.", "A real form can lie above another if it is made at high pressure or temperature. DFT can also misrank two forms, as r²SCAN puts rutile above anatase, and hcp Co above bcc.", "Dy is calculated as trivalent, with its 4f electrons held in the core, so their moment and levels are left out. Its PAW file is pslibrary's, regenerated with an added f projector that was set by agreement with VASP.", "The gap in r²SCAN is usually too narrow, but the 4f levels that are left out, above all Pr's and Tb's, can really lie inside a wide gap, and make the real one narrower still."], "caution": "The crystal's structure or ground state is in some doubt; see the notes after the results.", "structure": {"cell": {"a": 6.109, "b": 6.35, "c": 6.354, "alpha": 92.3, "beta": 107.82, "gamma": 108.03}, "sites": [["Dy", "2i", 0.0542, 0.3435, 0.2712], ["Dy", "2i", 0.4396, 0.2209, 0.8189], ["B", "2i", 0.0225, 0.7863, 0.2386], ["B", "2i", 0.4853, 0.2675, 0.2793], ["O", "2i", 0.0355, 0.0243, 0.774], ["O", "2i", 0.0906, 0.3688, 0.6451], ["O", "2i", 0.1528, 0.7174, 0.1246], ["O", "2i", 0.3697, 0.385, 0.1274], ["O", "2i", 0.3815, 0.8392, 0.7958], ["O", "2i", 0.4451, 0.261, 0.4762]], "relaxed_in": "r²SCAN", "starting_structure": "a measured one from the Crystallography Open Database"}, "values": {"static_permittivity": 11.6, "electronic_permittivity": 3.39, "ionic_permittivity": 8.2, "refractive_index": 1.84, "principal_refractive_indices": [1.773, 1.86, 1.892], "birefringence": 0.118, "reflectance_below_the_gap": 0.088, "electronic_polarisability_Å3_per_formula_unit": 5.85, "static_permittivity_tensor": [[12.2, 0.4, 2.3], [0.4, 10.7, -0.4], [2.3, -0.4, 11.9]], "electronic_permittivity_tensor": [[3.48, -0.1, -0.15], [-0.1, 3.37, -0.11], [-0.15, -0.11, 3.34]], "born_charges_e": [{"site": "Dy1", "mean": 3.86, "tensor": [[3.87, -0.14, -0.14], [-0.19, 4.02, -0.03], [-0.05, -0.01, 3.7]]}, {"site": "Dy2", "mean": 3.87, "tensor": [[3.94, 0.11, -0.13], [0.17, 3.73, -0.18], [-0.18, -0.23, 3.93]]}, {"site": "B1", "mean": 2.26, "tensor": [[2.5, -0.57, -0.82], [-0.52, 2.67, -0.42], [-0.85, -0.43, 1.59]]}, {"site": "B2", "mean": 2.21, "tensor": [[2.45, -0.73, -0.66], [-0.77, 1.58, -0.47], [-0.71, -0.49, 2.61]]}, {"site": "O1", "mean": -2.03, "tensor": [[-1.95, 0.37, -0.03], [0.4, -3.06, -0.08], [-0.03, -0.07, -1.07]]}, {"site": "O2", "mean": -2.05, "tensor": [[-1.93, 0.14, 0.4], [0.09, -2.14, 0.49], [0.45, 0.49, -2.07]]}, {"site": "O3", "mean": -2.06, "tensor": [[-2.64, 0.16, 0.44], [0.13, -1.59, 0.12], [0.33, 0.05, -1.94]]}, {"site": "O4", "mean": -2.04, "tensor": [[-2.06, 0.28, 0.17], [0.24, -1.98, 0.26], [0.17, 0.31, -2.09]]}, {"site": "O5", "mean": -2.02, "tensor": [[-2.38, 0.44, 0.21], [0.5, -2.0, -0.05], [0.29, -0.07, -1.68]]}, {"site": "O6", "mean": -2.01, "tensor": [[-1.81, -0.07, 0.56], [-0.06, -1.22, 0.35], [0.58, 0.44, -2.99]]}], "infrared_active_frequencies_cm-1": [101, 109, 123, 152, 170, 203, 216, 227, 282, 299, 304, 314, 336, 365, 384, 561, 580, 667, 680, 713, 739, 950, 961, 1184, 1188, 1340, 1360], "permittivity_that_each_adds": [0.71, 0.45, 0.69, 0.21, 0.21, 1.36, 0.92, 1.04, 0.58, 0.06, 0.35, 0.33, 0.47, 0.04, 0.03, 0.01, 0.0, 0.01, 0.03, 0.14, 0.03, 0.0, 0.0, 0.12, 0.16, 0.1, 0.15], "other_optical_frequencies_cm-1": [80, 86, 112, 121, 148, 149, 176, 218, 231, 244, 260, 287, 298, 317, 338, 359, 393, 417, 579, 588, 653, 677, 725, 731, 957, 967, 1201, 1210, 1344, 1367], "highest_polar_longitudinal_frequency_cm-1": 1486}, "ground_state": {"method": "r²SCAN", "program": "our DFT code", "energy_above_hull_meV_per_atom": 23, "magnetic_order_without_4f_moments": "none"}, "notes_on_the_results": {"notes": ["Of the 8.20 that the ions add to the mean permittivity, 1.36 comes from the vibration at 203 cm⁻¹ (kinetic energy 70% O and 21% Dy), 1.04 from that at 227 cm⁻¹ (80% O and 14% Dy) and 0.92 from that at 216 cm⁻¹ (78% O and 17% Dy). The lowest vibration that adds 0.1 or more is at 101 cm⁻¹ (53% Dy and 41% O), and adds 0.71. The polar vibrations' mean frequency, weighted by what each adds and taken over inverse squares, is 177 cm⁻¹.", "The lowest optical vibration's kinetic energy is 84% Dy and 14% O, and the highest one's 74% B and 26% O.", "The structure's symmetry forbids piezoelectricity.", "The remaining notes are on the crystal's structure and ground state.", "The crystal lies 23 meV per atom above another structure of this formula, one built by analogy with a form of ErBO₃, in space group C2/c."]}, "run_times": {"this_property": ["Our DFT code, r²SCAN DFPT Γ-point phonons, permittivity and Born charges with their ground state (20 atoms, 48 k-points): 10 min on 16 vCPUs (AMD EPYC)."]}}